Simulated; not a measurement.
{"formula": "Ni12IrGe3", "space_group": "P4/mmm", "property": "magnetic ground state among collinear orders", "method": {"name": "r²SCAN", "program": "dft", "known_error": "On metals of V to Ni other than oxides and halides in our tests, it told rightly whether a magnet has a net moment or is an antiferromagnet in 82 of 96, made strong magnets' net moments 14% too large on average, and gave moments to 13 of 22 that have no magnetic order. Its competing phases and elements may have used any of our builds. Put on one zero, their energies agreed within 0.13 meV per atom in nine of ten, but about one magnetic run in fifty ended in another state."}, "notes": ["The moments are spins alone, and a site's is that within a sphere whose radius is about 0.4 of its atom's shortest bond.", "A label such as Ni1 counts that element's sites, in the structure's order.", "The values with spin–orbit coupling rest on a further run, with no atom moved and the spins started along c. All the others leave it out.", "Moments that are too large can reverse the polarisation's sign, as they do in iron.", "In our tests r²SCAN made most magnetic metals' net moments too large, a few by over half. A weak moment can be several times too large, and even a large one may not be real.", "The magnetic orders were compared without spin–orbit coupling, which is strong on Ir, and can change which is lowest."], "caution": "Some of these results are doubtful; see the notes after them.", "values": {"magnetic_order": "ferromagnetic", "kind_of_order_is_decided_in_this_method": false, "net_moment_μB_per_formula_unit": 4.66, "magnetisation_T": 0.3, "site_moments_μB": {"Ni1": 0.66, "Ni2": 0.18, "Ni3": 0.31, "Ni4": 0.61, "Ni5": 0.08, "Ir": 0.81}, "spin_polarisation_at_fermi_level_percent": -50, "with_spin_orbit": {"sizes_of_spin_moments_μB": {"Ni": {"from": 0.05, "to": 0.59}, "Ir": 0.75}, "net_spin_moment_μB_per_formula_unit": 4.16}, "without_it_on_the_same_k_points": {"sizes_of_spin_moments_μB": {"Ni": {"from": 0.07, "to": 0.68}, "Ir": 0.83}, "net_spin_moment_μB_per_formula_unit": 4.7}, "list_of_orders": [{"order": "parallel spins", "energy_meV_per_magnetic_atom": 0}, {"order": "spins opposed in none of the Ni4–Ni4 pairs at 2.51 Å, none of the Ni1–Ni4 pairs at 2.54 Å, none of the Ni1–Ni1 pairs at 3.55 Å and all of the Ni3–Ni3 pairs at 7.02 Å", "energy_meV_per_magnetic_atom": 2.6}, {"order": "spins opposed in half of the Ni4–Ni4 pairs at 2.51 Å (0.4 μB on only 4/7 of the Ni and no moment on Ir)", "energy_meV_per_magnetic_atom": 32}]}, "structure": {"cell": {"a": 3.553, "c": 14.195}, "sites": [["Ni", "1a", 0, 0, 0], ["Ni", "1b", 0, 0, 0.5], ["Ni", "2g", 0, 0, 0.2526], ["Ni", "4i", 0, 0.5, 0.1277], ["Ni", "4i", 0, 0.5, 0.3761], ["Ir", "1c", 0.5, 0.5, 0], ["Ge", "1d", 0.5, 0.5, 0.5], ["Ge", "2h", 0.5, 0.5, 0.253]], "relaxed_in": "r²SCAN", "starting_structure": "a calculated one from the Alexandria database"}, "ground_state": {"method": "r²SCAN", "program": "dft", "energy_above_hull_meV_per_atom": 35}, "notes_on_the_results": {"notes": ["By their coarse meshes of k-points, the list's energies can be several meV off.", "The polarisation is averaged over about 0.1 eV, and is negative since it favours the minority spin.", "The magnetic order is undecided, since the lowest states are too close to rank with confidence. One of them has opposed spins and no net moment, and the values are for another.", "This is the lowest state found from 17 collinear starts. The list's distances and energies, per magnetic atom, are from rougher runs with fewer k-points, on the structure relaxed from parallel spins. With the full k-points, and relaxed only where that promised a gain, the best other state lies 3.0 meV per magnetic atom higher. The list leaves out further states, from +36 up. The atoms that count as magnetic here are 5/12 of the Ni and all of the Ir."]}}